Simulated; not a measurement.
{"formula": "KFe3Cl8", "space_group": "C2/m", "property": "magnetic ordering temperature, exchange couplings and magnons", "method": {"name": "r²SCAN linear response, with a classical Monte Carlo", "program": "The DFT code and UppASD 6.0.2"}, "notes": ["These values belong to the calculated collinear order, which may well not be the real one, and another order would have others.", "The spins are turned slightly, with all the electrons free to relax, and the energy is mapped on E = −Σ J e·e over pairs of unit vectors, so a positive J favours parallel spins.", "In a ferrimagnet the Curie–Weiss temperature describes only the susceptibility far above the transition, and says little about the transition itself.", "The response leaves out the U with which the crystal was relaxed.", "The Curie–Weiss temperature is much rougher than an ordering temperature, and can have the wrong sign where couplings compete.", "A coupling's neighbours are the number of such pairs that an atom of its first site has, on average.", "An element's sites are numbered as they come in the structure.", "The remaining notes are on the crystal's structure and ground state.", "r²SCAN+U+rVV10 can choose the wrong magnetic order, or give one to a crystal that really has none."], "caution": "Some of these results are doubtful; see the notes after them.", "values": {"curie_temperature_K": 118, "mean_field_temperature_K": 229, "curie_weiss_temperature_K": -191, "model_keeps_the_order": true, "magnon_bandwidth_meV": 41, "spin_wave_stiffness_meV_Å2": 112, "exchange_stiffness_pJ_per_m": 0.72, "mean_spins_with_what_they_induce_μB": {"Fe1": 3.9, "Fe2": 4.42}, "chief_couplings": [{"pair": "Fe1–Fe2", "distance_Å": 4.04, "neighbours": 2, "spins": "opposed", "J_meV": -21.5}, {"pair": "Fe1–Fe2", "distance_Å": 4.26, "neighbours": 4, "spins": "opposed", "J_meV": -9.4}, {"pair": "Fe1–Fe2", "distance_Å": 7.77, "neighbours": 4, "spins": "opposed", "J_meV": -0.15}, {"pair": "Fe2–Fe2", "distance_Å": 4.7, "neighbours": 1, "spins": "parallel", "J_meV": 0.9}]}, "structure": {"cell": {"a": 9.848, "b": 7.113, "c": 8.886, "beta": 97.12}, "sites": [["K", "2a", 0, 0, 0], ["Fe", "2c", 0, 0, 0.5], ["Fe", "4i", 0.386, 0, 0.7171], ["Cl", "4i", 0.2447, 0, 0.4947], ["Cl", "4i", 0.3127, 0, 0.9428], ["Cl", "8j", 0.0237, 0.2425, 0.7064]], "relaxed_in": "r²SCAN+U+rVV10 (U = 2.5 eV on Fe)", "starting_structure": "a calculated one from the Alexandria database"}, "ground_state": {"method": "r²SCAN+U+rVV10", "program": "dft", "energy_above_hull_meV_per_atom": 81, "magnetic_order": "ferrimagnetic", "kind_of_order_is_decided_in_this_method": false}, "notes_on_the_results": {"notes": ["An oxide or a halide without a gap is often a false metal, whose couplings can be far from the real crystal's.", "In this calculation it is a metal. The moment on Cl2 (0.21 μB) counts as induced, and not as a spin. Induced moments are by Hirshfeld's partitioning.", "All of one atom's couplings add up to: Fe1 +80.5, Fe2 +44.7 meV. In such a sum each counts as positive where it favours this order. The model fades them out between 12 and 24 Å, and each sum is of the faded ones, though the chief couplings are given whole. In the model, parallel spins lie 54 meV per spin above this order, with the structure held.", "In the model this order is stable against every small turn, so no spiral, canting or other order lies lower.", "The magnons are from linear spin-wave theory without anisotropy. Their stiffness is the geometric mean of three principal values that run from 27 to 230 meV Å². The higher magnons would be broadened by the electrons' spin flips.", "The response is on a k-mesh of 320 points, with a smearing of 0.1 eV.", "A metal's distant couplings converge slowly. In our test on 142 metals of up to 16 atoms, by the force theorem, a k-mesh 1.5 times as fine, with the couplings faded out by 36 Å, changed the mean-field temperature by a median 1%. It changed those stiffnesses and magnon speeds that we would give as values by a median 3%, and one in ten by over 14%, and it reversed the order's stability against small turns in 9 of the metals.", "The remaining notes are on the crystal's structure and ground state.", "The magnetic order is undecided, since the lowest states are too close to rank with confidence.", "The ground state's Fermi level lies about 0.1 eV above a gap of about 0.5 eV, with 1 electron between them for every 12 atoms, and about 0.1 eV below a gap of about 1.5 eV, with 1 hole between them for every 12 atoms.", "The crystal comes out as a metal with its U, which suits insulators: a U favours moments, and an order of charges or orbitals that would open a gap can be missed."]}, "run_times": {"this_property": ["r²SCAN single point (12 atoms, 48 k-points, spin-polarised, light settings): 47 s on 4 vCPUs (Intel Xeon).", "r²SCAN single point with exchange couplings (12 atoms, 320 k-points, spin-polarised): 6.3 min on 8 vCPUs (Intel Xeon).", "UppASD, classical Heisenberg Monte Carlo temperature scan with the model's ground state and spin waves (3 spins and 844 couplings per cell, supercells of some thousands of spins): 2.2 min on 2 vCPUs (Intel Xeon).", "Together these used 58 vCPU-minutes."]}}